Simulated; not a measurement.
{"formula": "CrV3Se6", "space_group": "P-1", "property": "magnetic ground state among collinear orders", "method": {"name": "r²SCAN", "program": "dft", "known_error": "On metals of V to Ni other than oxides and halides in our tests, it told rightly whether a magnet has a net moment or is an antiferromagnet in 82 of 96, made strong magnets' net moments 14% too large on average, and gave moments to 13 of 22 that have no magnetic order. Its competing phases and elements may have used any of our builds. Put on one zero, their energies agreed within 0.13 meV per atom in nine of ten, but about one magnetic run in fifty ended in another state."}, "notes": ["The moments are spins alone, and a site's is that within a sphere whose radius is about 0.4 of its atom's shortest bond.", "A label such as V1 counts that element's sites, in the structure's order.", "The polarisation is averaged over about 0.1 eV.", "Without a U, r²SCAN can turn an insulating sulfide or selenide with moments into a metal, as r²SCAN did GaV₄S₈ in our tests, though most such metals had no gap in HSE06 either.", "r²SCAN can give a metal moments that are too large, or that the real one lacks, and can choose the wrong order."], "caution": "Some of these results are doubtful; see the notes after them.", "values": {"magnetic_order": "ferromagnetic", "kind_of_order_is_decided_in_this_method": true, "net_moment_μB_per_formula_unit": 9.0, "magnetisation_T": 0.51, "site_moments_μB": {"Cr": 3.09, "V1": 1.89, "V2": 1.8, "Se1": -0.12, "Se2": -0.11, "Se3": -0.12}, "spin_polarisation_at_fermi_level_percent": 100, "whole_band_gap_of_the_insulating_spin_eV": 0.88, "list_of_orders": [{"order": "parallel spins", "energy_meV_per_magnetic_atom": 0}, {"order": "spins opposed in none of the Cr–V2 pairs at 3.15 Å, none of the V2–V2 pairs at 3.41 Å, half of the V1–V2 pairs at 3.46 Å, half of the V2–V2 pairs at 3.74 Å, none of the Cr–V2 pairs at 4.55 Å, half at 4.61 Å and none of the Cr–V1 pairs at 4.64 Å", "energy_meV_per_magnetic_atom": 26}, {"order": "spins opposed in none of the Cr–V2 pairs at 3.15 Å, none of the V2–V2 pairs at 3.41 Å, none of the V1–V2 pairs at 3.46 Å, all of the V2–V2 pairs at 3.74 Å, none of the Cr–V2 pairs at 4.55 Å, all at 4.61 Å and all of the Cr–V1 pairs at 4.64 Å", "energy_meV_per_magnetic_atom": 27}, {"order": "spins opposed in all of the Cr–V2 pairs at 3.15 Å, all of the V2–V2 pairs at 3.41 Å, none of the V1–V2 pairs at 3.46 Å, none of the V2–V2 pairs at 3.74 Å, none of the Cr–V2 pairs at 4.55 Å, half at 4.61 Å and all of the Cr–V1 pairs at 4.64 Å", "energy_meV_per_magnetic_atom": 36}, {"order": "Cr opposed to V (spins opposed in all of the Cr–V2 pairs at 3.15 Å, none of the V2–V2 pairs at 3.41 Å, none of the V1–V2 pairs at 3.46 Å, none of the V2–V2 pairs at 3.74 Å, all of the Cr–V2 pairs at 4.55 Å, all at 4.61 Å and all of the Cr–V1 pairs at 4.64 Å)", "energy_meV_per_magnetic_atom": 38}]}, "structure": {"cell": {"a": 6.299, "b": 6.202, "c": 6.96, "alpha": 89.56, "beta": 117.48, "gamma": 118.35}, "sites": [["Cr", "1a", 0, 0, 0], ["V", "1g", 0, 0.5, 0.5], ["V", "2i", 0.3534, 0.1993, 0.5287], ["Se", "2i", 0.1517, 0.9082, 0.7419], ["Se", "2i", 0.1756, 0.7656, 0.2663], ["Se", "2i", 0.5056, 0.5973, 0.7576]], "relaxed_in": "r²SCAN", "starting_structure": "a calculated one from the Alexandria database"}, "ground_state": {"method": "r²SCAN", "program": "dft", "energy_above_hull_meV_per_atom": 53}, "notes_on_the_results": {"notes": ["By their coarse meshes of k-points, the list's energies can be several meV off.", "This is the lowest state found from 17 collinear starts. The list's distances and energies, per Cr or V atom, are from rougher runs with fewer k-points, on the structure relaxed from parallel spins. With the two compared states relaxed and with the full k-points, the best other state (spins opposed in none of the Cr–V2 pairs at 3.15 Å, all of V2–V2 at 3.41 Å, all of V1–V2 at 3.46 Å, all of V2–V2 at 3.74 Å, all of Cr–V2 at 4.55 Å, half at 4.61 Å and none of Cr–V1 at 4.64 Å) lies 13.8 meV per Cr or V atom higher. The list leaves out further states, from +35 up.", "The best other state, which lay at +61 meV per Cr or V atom in the rougher runs, has relaxed into a structure that differs from the ground state's by a strain of up to 3.5% and shifts of up to 0.19 Å. A start with parallel spins that is relaxed from there reaches no clearly lower form.", "It is a half-metal, with its gap in the minority spin."]}}